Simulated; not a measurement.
{"formula": "LaIrPN", "space_group": "P4/nmm", "property": "relaxed structure and formation energy", "method": {"name": "r²SCAN", "program": "our DFT code", "known_error": "On compounds other than oxides and halides in our tests, it missed measured formation enthalpies by 0.06 eV per atom and volumes by 1.6% on average. Its competing phases and elements may have used any of our builds. Put on one zero, their energies agreed within 0.13 meV per atom in nine of ten, but about one magnetic run in fifty ended in another state."}, "notes": ["A learned potential took the relaxation's first steps, and DFT finished it. No distortion of lower symmetry was looked for, except any that an order of spins or orbitals brings, so the crystal may be unstable against one.", "The values with spin–orbit coupling rest on a further run, with no atom moved. All the others leave it out. In our tests on six compounds, our DFT code and VASP differed by 0.01 eV per atom on average in the coupling's effect on the formation energy.", "The hull is built from a list of measured and predicted phases of these elements, in the same method. Most of those were relaxed by a learned potential and then loosely by DFT, which in a few left the potential's cell as it was.", "In our tests the cohesive energies of 22 transition metals missed by 0.4 eV per atom on average, and a compound carries its elements' errors in proportion.", "The states at the Fermi level are averaged over about 0.1 eV.", "The formation energy is relative to double hcp La, fcc Ir, black P (measured enthalpies usually start from red P or else from white P, which lies higher) and N₂ molecules.", "Our list of phases has no other structure of this formula, so none was compared."], "structure": {"origin_choice": 2, "cell": {"a": 3.931, "c": 8.224}, "sites": [["La", "2c", 0.25, 0.25, 0.3349], ["Ir", "2a", 0.75, 0.25, 0], ["P", "2c", 0.25, 0.25, 0.84], ["N", "2c", 0.25, 0.25, 0.6367]], "relaxed_in": "r²SCAN", "before_relaxation": {"source": "a calculated one from the Alexandria database", "space_group": "P4/nmm", "origin_choice": 2, "cell": {"a": 3.951, "c": 8.245}, "sites": [["La", "2c", 0.25, 0.25, 0.3362], ["Ir", "2a", 0.75, 0.25, 0], ["P", "2c", 0.25, 0.25, 0.8388], ["N", "2c", 0.25, 0.25, 0.6354]]}}, "values": {"formation_energy_eV_per_atom": -1.295, "energy_above_hull_meV_per_atom": 0, "cohesive_energy_eV_per_atom": 6.1, "band_gap_eV": 0.0, "states_at_fermi_level_per_eV_per_atom": 0.21, "unenhanced_sommerfeld_coefficient_mJ_per_K2_per_mol_of_atoms": 0.49, "density_g_per_cm3": 9.83, "volume_Å3_per_atom": 15.89, "magnetic_order": "none", "formation_energy_with_spin_orbit_eV_per_atom": -1.282, "band_gap_with_spin_orbit_eV": 0.0, "states_at_fermi_level_with_spin_orbit_per_eV_per_atom": 0.21, "dimensions_of_bonding": 3, "is_polar": false, "nearest_neighbours_Å": {"P–N": 1.67, "Ir–P": 2.37, "La–N": 2.48}, "neighbours": {"La": "5 N (1 at 2.48 and 4 at 2.79 Å), 4 P at 3.13 Å, 4 Ir at 3.38 Å and 8 La (4 at 3.89 and 4 at 3.93 Å)", "Ir": "4 P at 2.37 Å, 4 Ir at 2.78 Å and 4 La at 3.38 Å [IrP₄ tetrahedron]", "P": "1 N at 1.67 Å, 4 Ir at 2.37 Å and 4 La at 3.13 Å", "N": "1 P at 1.67 Å and 5 La (1 at 2.48 and 4 at 2.79 Å)"}, "lowest_mixture_of_other_formulas": [{"formula": "LaIr2P", "space_group": "P6_222", "share_of_atoms": 0.368, "formation_energy_eV_per_atom": -1.095, "structure_is_from": "our own calculations"}, {"formula": "La2P3N7", "space_group": "C2/c", "share_of_atoms": 0.316, "formation_energy_eV_per_atom": -1.26, "structure_is_by_analogy": true}, {"formula": "LaIrP", "space_group": "P2_13", "share_of_atoms": 0.197, "formation_energy_eV_per_atom": -1.361, "structure_is_from": "Alexandria"}, {"formula": "La3PN5", "space_group": "I4/mcm", "share_of_atoms": 0.118, "formation_energy_eV_per_atom": -1.391, "structure_is_from": "OQMD"}], "energy_above_that_mixture_meV_per_atom": -60}, "notes_on_the_results": {"notes": ["Through its 5 N, La shares edges with 8 La, and corners with 4 La (La–N–La 170°). That count leaves out Ir and P.", "The relaxed crystal is itself among the listed phases, one from Alexandria.", "No lower state came from starting with parallel spins.", "It has no gap, as the valence and conduction bands overlap, by at least 0.66 eV.", "With spin–orbit coupling it has no gap, as the valence and conduction bands overlap by at least 0.65 eV. Without it there is none, as they overlap by at least 0.66 eV. The two overlaps come from different k-points, so a change in them needn't all be the coupling's."]}, "run_times": {"relaxation_and_ground_state": ["The learned potential PET-MAD, first guess at the structure, which DFT may not use (8 atoms): 9 s on 4 vCPUs (Intel Xeon).", "Our DFT code, r²SCAN single point, 5 runs (8 atoms): from 9 s (64 k-points, spin-polarised) to 23 s (294 k-points, spin-polarised, light settings) on 4 vCPUs (AMD EPYC), summing to 69 s.", "Our DFT code, r²SCAN relaxation (8 atoms, 294 k-points, 7 steps): 25 s on 4 vCPUs (AMD EPYC).", "Our DFT code, r²SCAN single point with band energies, 2 runs (8 atoms, 384 k-points): 16 s (bands at 10 k-points) and 27 s (bands at 164 k-points) on 4 vCPUs (AMD EPYC).", "Our DFT code, r²SCAN single point with band energies (8 atoms, 384 k-points, bands at 515 k-points): 19 s on 16 vCPUs (AMD EPYC).", "Our DFT code, r²SCAN single point with density of states (8 atoms, 144 k-points, 1,152-point k-mesh for the density of states): 12 s on 4 vCPUs (AMD EPYC).", "Our DFT code, r²SCAN+SOC single point with density of states (8 atoms, 144 k-points, 1,152-point k-mesh for the density of states): 15 s on 16 vCPUs (AMD EPYC).", "Our DFT code, r²SCAN+SOC single point with band energies (8 atoms, 144 k-points, bands at 13 k-points): 21 s on 4 vCPUs (AMD EPYC).", "Together these used 21 vCPU-minutes."]}}